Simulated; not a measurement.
{"subject": "A step of wet etching: the Si–N bond of Si(NH₂)₂(OH)–N(SiH₃)₂, attacked in water by HF₂⁻, with 3 further water molecules", "context": "The cluster is a free molecule that stands for one site of silicon nitride, with no lattice to hold it. The etchant is met in buffered and dilute HF. Clusters and etchants are crossed systematically, so this needn't be a workable etch, and one step's rate isn't a film's etch rate.", "cluster_smiles": "N[Si:1](N)(O)[N:2]([SiH3])[SiH3]", "etchant_smiles": "[F-:3].F", "numbered_atoms": "1 is the centre, 2 leaves it, and 3 or an atom like it attacks. Protons on N, O, S and halogens are free to move, so the names are of the starting forms.", "total_charge": -1, "method": {"search": "A learned potential (OrbMol-v2), with a correction for the solvent that we fitted to DFT, searched at random for the complexes, intermediates and saddles, with protons passing directly or by way of the other molecules. It kept only paths on which the named etchant breaks the named bond, though a water may bind the centre too, and which leave the cluster's other bonds whole. So an attack by another of the molecules, on another bond or on a capping group may be faster. Most of that search ran on a quicker network that we taught to copy the potential, which then refined the lowest. All structures are closed shells, so no path by way of radicals, or of the solid's own electrons and holes, was searched.", "structures_and_vibrations": "B3LYP-D4 in PySCF, in a C-PCM continuum of water with SMD's radii (but at least 2 Å for metals), then converged the lowest candidates, followed each saddle downhill to both its ends by relaxations in short steps, and gave the vibrations, by differences of its forces. Its basis is def2-SVP on H to F, and def2-TZVP on heavier atoms without the main groups' f functions, with diffuse functions on N, chalcogens and halogens. Every structure, vibration and energy here is from DFT or beyond. ", "energies": "Final energies are single points by PySCF, in the def2-TZVPD basis with density fitting, in SMD's continuum of water at 25 °C, with SMD18's radii for Br and I and at least 2 Å for each metal. Elements past Kr have def2's scalar-relativistic core potentials, and there is no other relativity, no spin–orbit coupling and no counterpoise correction. The second continuum is C-PCM, with 1.2 times the van der Waals radii (1.32 Å for H, and at least 2.4 Å for metals) and no surface tensions. The values in a vacuum are on the same structures. There most ions with two or more negative charges don't bind their last electrons, which only the basis holds in. CCSD(T) is a composite estimate of its basis limit in a vacuum, with ωB97M-V's solvation energy added: Hartree–Fock in quadruple zeta, MP2's correlation extrapolated from triple and quadruple zeta (both by PySCF), and Psi4's DLPNO-CCSD(T) less its local MP2 in triple zeta, with its normal cut-offs, but for a tight one on pairs and looser ones on triples. The bases are jun-cc-pV(n+d)Z for H, B to F and Al to Cl, cc-pwCVnZ for the d block, and aug-cc-pwCVnZ less its highest diffuse shell for the heavier p block, with core potentials from Cu on. The d block's outer cores and the heavier p block's d shells are correlated, and other cores are frozen. On 14 small reactions of ours, the local approximation was 0.014 eV (0.6% of their mean size) from canonical CCSD(T) on average, and at most 0.04 eV (3%), and bound every complex a little too weakly.", "charges_and_bond_orders": "Charges, Wiberg's bond orders (both in intrinsic atomic orbitals) and frontier levels are ωB97M-V's in SMD. Atoms are numbered by their lines in that point's own structure, and angles are in degrees.", "free_energies": "A free energy adds to each method's energy the zero-point and thermal terms of a rigid rotor and harmonic oscillator, with Grimme's free-rotor entropy for soft modes, at 1 mol/L. Each state is the lowest arrangement that was found for it, with no symmetry number or entropy of conformers, so values are for one bond. Changes of conformer and of hydrogen bonds, the moves of protons away from an intermediate's centre or within the reactants' and products' complexes, and a metal's uptake of water are all taken to be fast.", "barriers_and_rates": "The barrier is the largest rise in free energy along the path, from the separate reactants, their complex, or any intermediate that is reached before that rise's top. B3LYP-D4, with estimated thermal terms, judges which minima off the path are so reached. But where such a minimum seemed deep enough to raise the barrier, and its way in lay within about 30 kJ/mol of that top, ωB97M-V at 25 °C settles it for all methods. Every method's barrier is along the path that is lowest by ωB97M-V, which needn't be its own lowest. Rates are Eyring's, with no tunnelling or recrossing. The continuum is that of pure water at 25 °C at every temperature, which is a rough stand-in for a hot or concentrated bath, and its own entropy is counted in the energy. Bringing molecules together costs a gas's entropy here, so a barrier from the separate reactants probably grows too fast with temperature, by roughly 15 kJ/mol in 100 K, and these rates give no reliable activation energy."}, "known_errors": "These calculations missed their check against measurements, in every method. On 31 measured rates of molecules in water, ωB97M-V's barriers are 13 kJ/mol (17%) off on average, which is over a hundredfold in rate. It orders 49 of 53 clearly different pairs of molecules' rates rightly, but its differences are about as far off as the measured ones are large. Against 19 etch rates of Si, Ge and their compounds, each taken as one site's barrier, it's 27 kJ/mol (30%) off, and orders only 16 of 21 clear pairs rightly, so it doesn't predict selectivities. Its 22 activation energies are 30 kJ/mol (51%) too low on average. No molecule tested an oxidation, fluoride's attack on Si, or any bond of Si or Ge but Si–O, and nothing tested HfO₂, ZrO₂, a low-k film or any III–V compound but AlN. For Si–N bonds, ωB97M-V's barriers are 38 kJ/mol (40%) too low on average against six etch rates of silicon nitride, and they wrongly make it faster than silica in dilute HF. In our own tests, three new searches in place of the one, with an earlier and less thorough way of following them up, moved 102 barriers by 4 kJ/mol (6%) on average, 13 of them by over 10, and by at most 26. Converging and vibrating the structures again in a triple-zeta basis on every atom moved 21 smaller cases' barriers by 1.2 kJ/mol (1.4%) on average, and by at most 4. The forces leave out the grid's response. Adding it, on a finer grid, moved 34 structures' free energies by 0.3 kJ/mol on average (0.4% of a typical barrier), and by at most 3.", "separate_reactants": {"about": "The zero of every level is the cluster alone at 1 mol/L, and the etchant together with its waters at 1 mol/L, each in the continuum. The etchant's waters are arranged as in a further search, for forms with fewer hydrogen bonds, whose softer vibrations lower the free energy. ", "cluster": {"centre": "Si2", "centre's_charge": 1.79, "centre's_neighbours": [{"atoms": "Si2–N5", "group": "N(Si)(Si), which leaves", "length_ang": 1.739, "bond_order": 0.7, "charge": -1.34, "hydrogen_bonds_accepted": 0}, {"atoms": "Si2–N1", "group": "NH₂", "length_ang": 1.707, "bond_order": 0.82, "charge": -1.05, "hydrogen_bonds_accepted": 0, "angle_from_the_leaving_atom": 119}, {"atoms": "Si2–N3", "group": "NH₂", "length_ang": 1.704, "bond_order": 0.83, "charge": -1.05, "hydrogen_bonds_accepted": 0, "angle_from_the_leaving_atom": 107}, {"atoms": "Si2–O4", "group": "OH", "length_ang": 1.661, "bond_order": 0.71, "charge": -0.91, "hydrogen_bonds_accepted": 0, "angle_from_the_leaving_atom": 101}], "highest_filled_eV": -9.498, "lowest_empty_eV": 0.801}, "etchant_with_its_waters": {"molecules": "HF₂⁻ + 3 H₂O", "highest_filled_eV": -11.33, "imaginary_modes_counted_as_real_per_cm": ["52i"]}}, "mechanism": "associative: the centre takes a new group, and the bond breaks afterwards", "lowest_path_found": [{"point": "the reactants' complex", "molecules": "Si₃H₁₂N₃O⁺ + 2 F⁻ + 3 H₂O", "free_energy_at_25_C_kJ_per_mol": {"ωB97M-V": 26.6, "PBE0-D3(BJ)": 16.9, "r²SCAN-D4": 10.4, "LC-ωPBE-D3(BJ)": 25.2, "ωB97M-V in C-PCM": 31.5}, "energy_without_thermal_terms_by_ωB97M-V_kJ_per_mol": -60.2, "centre": "Si2", "centre's_charge": 1.81, "centre's_neighbours": [{"atoms": "Si2–N5", "group": "N(Si)(Si), which leaves", "length_ang": 1.717, "bond_order": 0.77, "charge": -1.33, "hydrogen_bonds_accepted": 0}, {"atoms": "Si2–N1", "group": "NH₃", "length_ang": 1.821, "bond_order": 0.57, "charge": -0.82, "hydrogen_bonds_accepted": 0, "angle_from_the_leaving_atom": 110}, {"atoms": "Si2–N3", "group": "NH₂", "length_ang": 1.694, "bond_order": 0.85, "charge": -1.04, "hydrogen_bonds_accepted": 0, "angle_from_the_leaving_atom": 109}, {"atoms": "Si2–O4", "group": "OH", "length_ang": 1.613, "bond_order": 0.83, "charge": -0.94, "hydrogen_bonds_accepted": 0, "angle_from_the_leaving_atom": 107}]}, {"point": "saddle 1", "what": "Between the two ends of its descents, Si2–F8 forms.", "unstable_mode_per_cm": "131i", "that_mode_mostly_changes": ["Si2–F8"], "free_energy_at_25_C_kJ_per_mol": {"ωB97M-V": 46.5, "PBE0-D3(BJ)": 47.0, "r²SCAN-D4": 37.4, "LC-ωPBE-D3(BJ)": 48.3, "ωB97M-V in C-PCM": 58.5}, "energy_without_thermal_terms_by_ωB97M-V_kJ_per_mol": -38.9, "centre": "Si2", "centre's_charge": 1.79, "centre's_neighbours": [{"atoms": "Si2–N5", "group": "N(Si)(Si), which leaves", "length_ang": 1.744, "bond_order": 0.72, "charge": -1.33, "hydrogen_bonds_accepted": 0}, {"atoms": "Si2–N1", "group": "NH₃", "length_ang": 1.831, "bond_order": 0.56, "charge": -0.8, "hydrogen_bonds_accepted": 0, "angle_from_the_leaving_atom": 103}, {"atoms": "Si2–N3", "group": "NH₂", "length_ang": 1.691, "bond_order": 0.88, "charge": -1.03, "hydrogen_bonds_accepted": 0, "angle_from_the_leaving_atom": 105}, {"atoms": "Si2–O4", "group": "OH", "length_ang": 1.65, "bond_order": 0.74, "charge": -0.87, "hydrogen_bonds_accepted": 1, "angle_from_the_leaving_atom": 100}, {"atoms": "Si2–F8", "group": "F", "length_ang": 2.362, "bond_order": 0.16, "charge": -0.69, "hydrogen_bonds_accepted": 2, "angle_from_the_leaving_atom": 175}]}, {"point": "intermediate 1", "what": "an adduct", "molecules": "Si₃H₁₂N₃OF + F⁻ + 3 H₂O", "free_energy_at_25_C_kJ_per_mol": {"ωB97M-V": -7.2, "PBE0-D3(BJ)": -6.1, "r²SCAN-D4": -16.9, "LC-ωPBE-D3(BJ)": -3.9, "ωB97M-V in C-PCM": -1.1}, "energy_without_thermal_terms_by_ωB97M-V_kJ_per_mol": -98.4, "centre": "Si2", "centre's_charge": 1.79, "centre's_neighbours": [{"atoms": "Si2–N5", "group": "N(Si)(Si), which leaves", "length_ang": 1.767, "bond_order": 0.65, "charge": -1.34, "hydrogen_bonds_accepted": 0}, {"atoms": "Si2–N1", "group": "NH₃", "length_ang": 2.035, "bond_order": 0.38, "charge": -0.77, "hydrogen_bonds_accepted": 0, "angle_from_the_leaving_atom": 90}, {"atoms": "Si2–N3", "group": "NH₂", "length_ang": 1.731, "bond_order": 0.78, "charge": -1.0, "hydrogen_bonds_accepted": 1, "angle_from_the_leaving_atom": 119}, {"atoms": "Si2–O4", "group": "OH", "length_ang": 1.652, "bond_order": 0.76, "charge": -0.93, "hydrogen_bonds_accepted": 0, "angle_from_the_leaving_atom": 114}, {"atoms": "Si2–F9", "group": "F", "length_ang": 1.726, "bond_order": 0.48, "charge": -0.63, "hydrogen_bonds_accepted": 1, "angle_from_the_leaving_atom": 95}]}, {"point": "saddle 2", "what": "Between the two ends of its descents, H13 moves from O4 to O11 and H15 moves from O11 to F9.", "unstable_mode_per_cm": "654i", "that_mode_mostly_changes": ["O4–H13", "O11–H13", "O11–H15", "F9–H15"], "free_energy_at_25_C_kJ_per_mol": {"ωB97M-V": 33.9, "PBE0-D3(BJ)": 28.1, "r²SCAN-D4": 14.5, "LC-ωPBE-D3(BJ)": 32.9, "ωB97M-V in C-PCM": 36.6}, "energy_without_thermal_terms_by_ωB97M-V_kJ_per_mol": -34.1, "note": "By ωB97M-V, with the thermal terms, it lies under a neighbouring minimum, and so is no barrier from that side.", "centre": "Si2", "centre's_charge": 1.78, "centre's_neighbours": [{"atoms": "Si2–N5", "group": "N(Si)(Si), which leaves", "length_ang": 1.778, "bond_order": 0.63, "charge": -1.34, "hydrogen_bonds_accepted": 0}, {"atoms": "Si2–N1", "group": "NH₂", "length_ang": 1.719, "bond_order": 0.82, "charge": -1.03, "hydrogen_bonds_accepted": 0, "angle_from_the_leaving_atom": 117}, {"atoms": "Si2–N3", "group": "NH₃", "length_ang": 2.101, "bond_order": 0.34, "charge": -0.77, "hydrogen_bonds_accepted": 0, "angle_from_the_leaving_atom": 88}, {"atoms": "Si2–O4", "group": "O", "length_ang": 1.636, "bond_order": 0.79, "charge": -0.97, "hydrogen_bonds_accepted": 3, "angle_from_the_leaving_atom": 114}, {"atoms": "Si2–F8", "group": "F", "length_ang": 1.727, "bond_order": 0.48, "charge": -0.66, "hydrogen_bonds_accepted": 0, "angle_from_the_leaving_atom": 94}], "other_changing_bonds": [{"atoms": "O4–H13", "length_ang": 1.3, "bond_order": 0.34}, {"atoms": "F9–H15", "length_ang": 1.131, "bond_order": 0.42}, {"atoms": "O11–H13", "length_ang": 1.134, "bond_order": 0.51}, {"atoms": "O11–H15", "length_ang": 1.22, "bond_order": 0.42}]}, {"point": "intermediate 2", "what": "an adduct", "molecules": "Si₃H₁₁N₃OF⁻ + HF + 3 H₂O", "free_energy_at_25_C_kJ_per_mol": {"ωB97M-V": 37.0, "PBE0-D3(BJ)": 33.5, "r²SCAN-D4": 20.8, "LC-ωPBE-D3(BJ)": 39.1, "ωB97M-V in C-PCM": 40.1}, "energy_without_thermal_terms_by_ωB97M-V_kJ_per_mol": -38.6, "centre": "Si2", "centre's_charge": 1.78, "centre's_neighbours": [{"atoms": "Si2–N5", "group": "N(Si)(Si), which leaves", "length_ang": 1.778, "bond_order": 0.63, "charge": -1.34, "hydrogen_bonds_accepted": 0}, {"atoms": "Si2–N1", "group": "NH₂", "length_ang": 1.72, "bond_order": 0.81, "charge": -1.03, "hydrogen_bonds_accepted": 0, "angle_from_the_leaving_atom": 116}, {"atoms": "Si2–N3", "group": "NH₃", "length_ang": 2.153, "bond_order": 0.31, "charge": -0.77, "hydrogen_bonds_accepted": 0, "angle_from_the_leaving_atom": 87}, {"atoms": "Si2–O4", "group": "O", "length_ang": 1.622, "bond_order": 0.84, "charge": -1.0, "hydrogen_bonds_accepted": 3, "angle_from_the_leaving_atom": 114}, {"atoms": "Si2–F8", "group": "F", "length_ang": 1.725, "bond_order": 0.48, "charge": -0.66, "hydrogen_bonds_accepted": 0, "angle_from_the_leaving_atom": 95}]}, {"point": "saddle 3", "what": "Between the two ends of its descents, H26 moves from F9 to N5.", "unstable_mode_per_cm": "354i", "that_mode_mostly_changes": ["N5–H26", "F9–H26"], "free_energy_at_25_C_kJ_per_mol": {"ωB97M-V": 54.2, "PBE0-D3(BJ)": 52.6, "r²SCAN-D4": 37.1, "LC-ωPBE-D3(BJ)": 55.1, "ωB97M-V in C-PCM": 63.0}, "energy_without_thermal_terms_by_ωB97M-V_kJ_per_mol": -23.5, "centre": "Si2", "centre's_charge": 1.76, "centre's_neighbours": [{"atoms": "Si2–N5", "group": "N(Si)(Si), which leaves", "length_ang": 1.848, "bond_order": 0.55, "charge": -1.23, "hydrogen_bonds_accepted": 1}, {"atoms": "Si2–N1", "group": "NH₃", "length_ang": 2.075, "bond_order": 0.36, "charge": -0.77, "hydrogen_bonds_accepted": 0, "angle_from_the_leaving_atom": 88}, {"atoms": "Si2–N3", "group": "NH₂", "length_ang": 1.718, "bond_order": 0.81, "charge": -1.03, "hydrogen_bonds_accepted": 0, "angle_from_the_leaving_atom": 115}, {"atoms": "Si2–O4", "group": "O", "length_ang": 1.608, "bond_order": 0.89, "charge": -1.02, "hydrogen_bonds_accepted": 3, "angle_from_the_leaving_atom": 114}, {"atoms": "Si2–F8", "group": "F", "length_ang": 1.732, "bond_order": 0.47, "charge": -0.64, "hydrogen_bonds_accepted": 0, "angle_from_the_leaving_atom": 90}], "other_changing_bonds": [{"atoms": "N5–H26", "length_ang": 1.335, "bond_order": 0.38}, {"atoms": "F9–H26", "length_ang": 1.119, "bond_order": 0.43}]}, {"point": "intermediate 3", "what": "an adduct", "molecules": "Si₃H₁₂N₃OF + F⁻ + 3 H₂O", "free_energy_at_25_C_kJ_per_mol": {"ωB97M-V": 44.6, "PBE0-D3(BJ)": 47.7, "r²SCAN-D4": 33.0, "LC-ωPBE-D3(BJ)": 48.1, "ωB97M-V in C-PCM": 56.2}, "energy_without_thermal_terms_by_ωB97M-V_kJ_per_mol": -45.9, "centre": "Si2", "centre's_charge": 1.78, "centre's_neighbours": [{"atoms": "Si2–N5", "group": "NH(Si)(Si), which leaves", "length_ang": 2.035, "bond_order": 0.39, "charge": -1.12, "hydrogen_bonds_accepted": 0}, {"atoms": "Si2–N1", "group": "NH₂", "length_ang": 1.707, "bond_order": 0.84, "charge": -1.04, "hydrogen_bonds_accepted": 0, "angle_from_the_leaving_atom": 91}, {"atoms": "Si2–N3", "group": "NH₃", "length_ang": 1.983, "bond_order": 0.42, "charge": -0.76, "hydrogen_bonds_accepted": 0, "angle_from_the_leaving_atom": 172}, {"atoms": "Si2–O4", "group": "O", "length_ang": 1.598, "bond_order": 0.9, "charge": -1.08, "hydrogen_bonds_accepted": 2, "angle_from_the_leaving_atom": 91}, {"atoms": "Si2–F8", "group": "F", "length_ang": 1.664, "bond_order": 0.54, "charge": -0.61, "hydrogen_bonds_accepted": 0, "angle_from_the_leaving_atom": 86}]}, {"point": "saddle 4", "what": "Between the two ends of its descents, Si2–N5 breaks.", "unstable_mode_per_cm": "188i", "that_mode_mostly_changes": ["Si2–N5"], "free_energy_at_25_C_kJ_per_mol": {"ωB97M-V": 48.9, "PBE0-D3(BJ)": 53.9, "r²SCAN-D4": 37.9, "LC-ωPBE-D3(BJ)": 56.0, "ωB97M-V in C-PCM": 61.0}, "energy_without_thermal_terms_by_ωB97M-V_kJ_per_mol": -38.4, "centre": "Si2", "centre's_charge": 1.81, "centre's_neighbours": [{"atoms": "Si2–N5", "group": "NH(Si)(Si), which leaves", "length_ang": 2.39, "bond_order": 0.21, "charge": -1.15, "hydrogen_bonds_accepted": 0}, {"atoms": "Si2–N1", "group": "NH₂", "length_ang": 1.694, "bond_order": 0.86, "charge": -1.05, "hydrogen_bonds_accepted": 0, "angle_from_the_leaving_atom": 86}, {"atoms": "Si2–N3", "group": "NH₃", "length_ang": 1.924, "bond_order": 0.47, "charge": -0.77, "hydrogen_bonds_accepted": 0, "angle_from_the_leaving_atom": 171}, {"atoms": "Si2–O4", "group": "O", "length_ang": 1.578, "bond_order": 0.97, "charge": -1.08, "hydrogen_bonds_accepted": 2, "angle_from_the_leaving_atom": 87}, {"atoms": "Si2–F8", "group": "F", "length_ang": 1.643, "bond_order": 0.56, "charge": -0.6, "hydrogen_bonds_accepted": 0, "angle_from_the_leaving_atom": 82}]}, {"point": "the products' complex", "molecules": "SiH₇N₂O₂F + Si₂H₇N + F⁻ + 2 H₂O", "free_energy_at_25_C_kJ_per_mol": {"ωB97M-V": -41.4, "PBE0-D3(BJ)": -36.8, "r²SCAN-D4": -53.1, "LC-ωPBE-D3(BJ)": -33.4, "ωB97M-V in C-PCM": -38.8}, "energy_without_thermal_terms_by_ωB97M-V_kJ_per_mol": -130.0, "centre": "Si2", "centre's_charge": 1.84, "centre's_neighbours": [{"atoms": "Si2–N5", "group": "NH(Si)(Si), which leaves", "length_ang": 3.872, "bond_order": 0, "charge": -1.18, "hydrogen_bonds_accepted": 1}, {"atoms": "Si2–N1", "group": "NH₃", "length_ang": 1.99, "bond_order": 0.41, "charge": -0.78, "hydrogen_bonds_accepted": 0}, {"atoms": "Si2–N3", "group": "NH₂", "length_ang": 1.719, "bond_order": 0.81, "charge": -1.05, "hydrogen_bonds_accepted": 0}, {"atoms": "Si2–O4", "group": "OH", "length_ang": 1.696, "bond_order": 0.65, "charge": -0.91, "hydrogen_bonds_accepted": 1}, {"atoms": "Si2–F8", "group": "F", "length_ang": 1.717, "bond_order": 0.49, "charge": -0.66, "hydrogen_bonds_accepted": 0}, {"atoms": "Si2–O12", "group": "OH", "length_ang": 1.66, "bond_order": 0.73, "charge": -0.95, "hydrogen_bonds_accepted": 0}], "imaginary_modes_counted_as_real_per_cm": ["9i"]}], "net_reaction": {"about": "That bond's reaction with the neutral reagent, between separate molecules in the continuum with no explicit water, each at 1 mol/L but for water, which is pure. Against eight measured equilibria, ωB97M-V's net reactions are 28 kJ/mol (109%) too favourable for the four in which HF replaces a borate's OH, and 6 (47%) off on average for the rest. Against the NBS tables (Wagman et al., J. Phys. Chem. Ref. Data 11, Suppl. 2, 1982), ωB97M-V in SMD hydrates a lone HF 14 kJ/mol (43%) too weakly, and a water 4 kJ/mol (16%) too strongly, which by itself makes the side with HF too high.", "smiles": "F + N[Si](N)(O)N([SiH3])[SiH3] >> N[Si](N)(O)F + [SiH3]N[SiH3]", "free_energy_at_25_C_kJ_per_mol": {"ωB97M-V": -82.5, "PBE0-D3(BJ)": -77.9, "r²SCAN-D4": -87.3, "LC-ωPBE-D3(BJ)": -76.1, "CCSD(T)": -81.9, "ωB97M-V in C-PCM": -81.8}, "energy_without_thermal_terms_by_ωB97M-V_kJ_per_mol": -68.6}, "other_saddles_or_held_points": {"about": "These are the structures' own B3LYP-D4 energies, with no thermal terms, above the reactants' complex. None is on the paths above.", "list": [{"between": ["the products' complex", "an adduct"], "is_a_saddle": true, "energy_kJ_per_mol": 46.9, "changing_bonds_ang": ["Si–N 2.40"]}, {"between": ["the reactants' complex", "an adduct"], "is_a_saddle": true, "energy_kJ_per_mol": 62.4, "changing_bonds_ang": ["Si–F 2.23"]}, {"between": ["intermediate 3", "an adduct"], "is_a_saddle": true, "energy_kJ_per_mol": 69.2, "changing_bonds_ang": ["O–H 1.20", "O–H 1.22"]}, {"between": ["intermediate 1", "an adduct"], "is_a_saddle": true, "energy_kJ_per_mol": 70.1, "changing_bonds_ang": ["N–H 1.32", "F–H 1.13"]}, {"between": ["an adduct", "an adduct"], "is_a_saddle": true, "energy_kJ_per_mol": 70.8, "changing_bonds_ang": ["N–H 1.31", "F–H 1.15"]}]}, "starts_in_the_search": 8975, "series": ["Si–N(SiH₃)₂, with NH₂ or OH on the centre, in which what changes is the number of OH groups on the centre", "Si(NH₂)₂(OH)–N(SiH₃)₂ with each etchant"], "structures_ang": {"the separate cluster": ["N 1.987 1.061 -0.650", "Si 0.442 0.920 0.064", "N -0.591 1.899 -0.873", "O 0.625 1.279 1.675", "N -0.298 -0.651 0.162", "Si -0.706 -1.479 -1.315", "Si -0.677 -1.384 1.695", "H 2.804 0.683 -0.176", "H 2.095 1.005 -1.660", "H -1.601 1.843 -0.770", "H -0.300 2.818 -1.198", "H 1.101 2.090 1.905", "H -0.417 -2.929 -1.187", "H 0.102 -0.922 -2.426", "H -2.144 -1.333 -1.663", "H 0.535 -1.674 2.501", "H -1.361 -2.672 1.405", "H -1.596 -0.552 2.509"], "the reactants' complex": ["N -0.236 0.120 0.903", "Si 0.762 0.510 -0.570", "N 2.317 0.036 -0.091", "O 0.014 -0.188 -1.817", "N 0.753 2.202 -0.859", "Si 1.816 3.225 0.084", "Si -0.328 2.839 -2.080", "F -1.359 -2.216 -1.604", "F 0.459 -2.083 2.114", "O 0.468 -3.515 -0.136", "O -2.042 -2.604 2.586", "O -2.797 -1.122 0.323", "H -0.232 0.883 1.590", "H -1.232 -0.085 0.673", "H 2.466 -0.823 0.435", "H 3.126 0.255 -0.670", "H -0.550 -1.048 -1.745", "H 3.226 3.124 -0.366", "H 1.372 4.630 -0.065", "H 1.749 2.841 1.515", "H -0.286 4.318 -1.997", "H -1.719 2.383 -1.846", "H 0.080 2.435 -3.447", "H 0.105 -0.758 1.419", "H 0.490 -3.000 0.706", "H -0.220 -3.065 -0.683", "H -2.175 -3.559 2.493", "H -1.063 -2.461 2.448", "H -2.329 -1.585 -0.420", "H -2.632 -1.690 1.109"], "saddle 1": ["N 0.019 -1.551 -0.584", "Si 0.193 -0.105 0.526", "N 1.264 -0.456 1.786", "O 0.175 1.292 -0.352", "N -1.370 -0.002 1.292", "Si -1.941 -1.279 2.331", "Si -2.283 1.485 1.249", "F 2.228 -0.194 -0.670", "F -0.708 -1.059 -3.045", "O 1.875 -0.420 -3.313", "O 4.065 1.380 0.305", "O -1.478 1.419 -2.760", "H 0.936 -1.991 -0.720", "H -0.609 -2.269 -0.206", "H 1.030 -0.209 2.744", "H 2.263 -0.554 1.635", "H 1.008 1.416 -0.836", "H -3.415 -1.407 2.225", "H -1.314 -2.556 1.908", "H -1.600 -1.045 3.759", "H -3.421 1.315 2.189", "H -2.831 1.783 -0.095", "H -1.484 2.648 1.706", "H -0.336 -1.316 -1.570", "H 0.917 -0.659 -3.312", "H 2.081 -0.322 -2.352", "H 3.360 0.779 -0.059", "H 3.647 1.816 1.061", "H -1.040 1.589 -1.907", "H -1.228 0.472 -2.936"], "intermediate 1": ["N 0.562 -1.097 2.117", "Si 0.057 0.031 0.500", "N -1.313 0.560 1.418", "O 0.178 -1.389 -0.334", "N 1.586 0.906 0.641", "Si 2.960 0.299 -0.218", "Si 1.604 2.358 1.580", "F -0.626 -1.769 -2.759", "F -0.514 0.935 -0.854", "O -3.383 -1.352 0.588", "O -3.123 -1.541 -2.186", "O 0.061 0.619 -3.567", "H -0.159 -1.785 2.356", "H -3.276 -1.400 -0.390", "H -3.424 -0.722 -2.606", "H -1.355 0.481 2.431", "H -0.129 -1.446 -1.283", "H 3.353 -1.054 0.262", "H 2.706 0.189 -1.677", "H 4.108 1.216 -0.010", "H 0.636 3.366 1.072", "H 2.963 2.952 1.545", "H 1.246 2.091 3.000", "H 0.742 -0.546 2.961", "H -2.685 -0.724 0.883", "H -1.819 1.382 1.099", "H -2.155 -1.622 -2.439", "H 1.415 -1.628 1.927", "H -0.183 -0.326 -3.376", "H -0.034 1.017 -2.683"], "saddle 2": ["N -1.982 -0.523 -1.252", "Si -0.696 0.254 -0.415", "N -0.413 -1.611 0.512", "O 0.897 0.227 -0.786", "N -1.058 0.932 1.189", "Si -2.685 0.806 1.750", "Si 0.183 1.773 2.043", "F -1.029 1.726 -1.255", "F 0.703 -3.409 -1.598", "O 2.233 2.391 -1.521", "O 1.656 -1.420 -2.407", "O 2.895 -0.761 0.732", "H 1.288 -0.630 -1.682", "H 2.094 3.042 -0.818", "H 1.163 -2.468 -2.024", "H 0.317 -1.528 1.221", "H 1.688 1.598 -1.236", "H -3.658 1.504 0.867", "H -3.130 -0.611 1.849", "H -2.785 1.409 3.103", "H 1.250 0.863 2.536", "H -0.404 2.458 3.223", "H 0.848 2.800 1.197", "H -2.233 -1.502 -1.176", "H -0.098 -2.331 -0.152", "H -1.244 -1.972 0.986", "H 1.289 -1.206 -3.279", "H -2.530 -0.029 -1.949", "H 2.138 -0.380 0.209", "H 3.302 -1.402 0.131"], "intermediate 2": ["N -2.088 -0.578 -1.318", "Si -0.843 0.225 -0.443", "N -0.601 -1.679 0.533", "O 0.755 0.189 -0.715", "N -1.296 0.883 1.146", "Si -2.955 0.787 1.606", "Si -0.073 1.639 2.098", "F -1.159 1.687 -1.301", "F 3.433 -2.501 -1.506", "O 2.136 2.332 -1.344", "O 1.622 -1.328 -2.513", "O 2.692 -0.923 0.774", "H 1.235 -0.674 -1.782", "H 1.987 2.966 -0.628", "H 2.646 -1.982 -1.981", "H 0.110 -1.593 1.261", "H 1.569 1.536 -1.093", "H -3.860 1.478 0.649", "H -3.428 -0.620 1.711", "H -3.133 1.422 2.937", "H 0.951 0.674 2.580", "H -0.693 2.269 3.291", "H 0.653 2.699 1.347", "H -2.309 -1.565 -1.262", "H -0.267 -2.400 -0.112", "H -1.445 -2.044 0.982", "H 1.927 -0.773 -3.247", "H -2.590 -0.105 -2.062", "H 1.944 -0.492 0.274", "H 3.080 -1.531 0.120"], "saddle 3": ["N -1.799 -0.163 0.639", "Si 0.063 -0.862 0.047", "N -0.694 -2.399 -0.085", "O 0.702 -0.133 1.330", "N -0.084 0.212 -1.450", "Si -1.086 -0.502 -2.732", "Si 1.486 0.819 -2.040", "F 1.539 -1.517 -0.578", "F -1.213 2.309 -0.855", "O -0.385 -0.445 3.706", "O 0.356 2.517 1.499", "O 3.230 -0.370 1.940", "H -2.602 -0.428 0.061", "H -0.707 0.434 3.953", "H 0.506 1.529 1.459", "H -1.620 -2.629 0.257", "H 2.253 -0.291 1.683", "H -1.103 0.468 -3.855", "H -2.462 -0.699 -2.231", "H -0.519 -1.779 -3.217", "H 2.363 1.167 -0.907", "H 2.136 -0.150 -2.951", "H 1.195 2.048 -2.819", "H -1.804 0.858 0.697", "H -0.158 -3.222 -0.340", "H -0.711 1.347 -1.130", "H -0.205 2.680 0.719", "H -1.985 -0.508 1.584", "H 0.025 -0.319 2.795", "H 3.285 0.028 2.820"], "intermediate 3": ["N 0.143 0.273 1.923", "Si 0.900 -0.261 0.489", "N 2.345 -1.108 1.549", "O 0.587 -1.584 -0.351", "N -0.399 0.808 -0.656", "Si -0.210 2.582 -0.646", "Si -0.349 0.063 -2.290", "F 2.088 0.731 -0.121", "F -2.903 0.112 0.099", "O -1.953 -2.372 0.258", "O -2.734 1.660 2.140", "O 2.479 -2.810 -1.667", "H -2.825 2.564 1.805", "H -1.010 -2.158 0.029", "H -1.366 0.568 -0.299", "H 2.847 -0.470 2.175", "H -2.391 -1.486 0.223", "H 0.218 3.042 0.690", "H -1.510 3.201 -0.995", "H 0.798 2.944 -1.667", "H 1.037 -0.164 -2.738", "H -1.216 -1.121 -2.393", "H -0.923 1.102 -3.196", "H 0.450 -0.020 2.846", "H 1.994 -1.880 2.125", "H 3.043 -1.515 0.920", "H -2.853 1.073 1.336", "H -0.747 0.764 1.963", "H 2.712 -2.209 -2.389", "H 1.750 -2.326 -1.160"], "saddle 4": ["N 0.167 0.275 1.934", "Si 1.021 -0.365 0.618", "N 2.421 -1.120 1.702", "O 0.639 -1.638 -0.233", "N -0.494 0.868 -0.760", "Si -0.250 2.605 -0.661", "Si -0.354 0.122 -2.354", "F 2.104 0.659 -0.074", "F -3.007 0.048 0.109", "O -1.941 -2.366 0.255", "O -2.660 1.606 2.100", "O 2.376 -2.786 -1.834", "H -2.816 2.507 1.782", "H -0.992 -2.146 0.066", "H -1.425 0.589 -0.372", "H 2.902 -0.441 2.304", "H -2.392 -1.483 0.214", "H 0.173 3.017 0.694", "H -1.499 3.332 -1.007", "H 0.798 2.971 -1.644", "H 1.060 -0.105 -2.715", "H -1.151 -1.116 -2.431", "H -0.904 1.070 -3.368", "H 0.453 0.091 2.892", "H 2.072 -1.866 2.313", "H 3.141 -1.547 1.110", "H -2.851 1.012 1.312", "H -0.729 0.756 1.893", "H 2.420 -2.218 -2.616", "H 1.712 -2.331 -1.229"], "the products' complex": ["N -1.871 -0.042 -0.309", "Si -0.626 -0.543 -1.778", "N -1.981 -0.616 -2.833", "O -0.206 -1.843 -0.773", "N 1.667 -0.891 1.323", "Si 2.977 0.036 0.660", "Si 1.734 -1.950 2.695", "F 0.423 -1.098 -3.018", "F -0.359 2.754 0.076", "O -0.315 1.176 2.159", "O -2.809 2.824 -0.709", "O 0.286 0.827 -1.557", "H -1.393 0.108 0.588", "H -0.302 1.824 1.404", "H -2.798 3.041 -1.653", "H -2.917 -0.298 -2.604", "H 0.385 0.528 1.938", "H 3.383 -0.472 -0.675", "H 4.125 -0.082 1.594", "H 2.633 1.472 0.525", "H 2.482 -1.272 3.781", "H 2.408 -3.248 2.415", "H 0.350 -2.244 3.141", "H -2.566 -0.776 -0.152", "H 0.972 -1.188 0.618", "H -1.869 -0.810 -3.823", "H -1.852 2.878 -0.419", "H -2.384 0.831 -0.503", "H 0.406 -2.459 -1.200", "H 0.016 1.533 -0.911"]}, "run_times": ["search by a learned potential (OrbMol-v2) plus a model of solvation (30 atoms): 1,023 s on 32 vCPUs (AMD EPYC).", "convergence of saddles, with the descents to their ends, by B3LYP-D4 in C-PCM water, in PySCF, 9 runs (30 atoms): 252 to 1,463 s each on 16 vCPUs (AMD EPYC, Intel Xeon).", "relaxation of the lowest candidates by B3LYP-D4 in C-PCM water, in PySCF, 6 runs (30 atoms): 66 to 604 s each on 16 vCPUs (AMD EPYC, Intel Xeon).", "vibrations by B3LYP-D4 in C-PCM water, in PySCF, 9 runs (30 atoms): 535 to 1,034 s each on 32 vCPUs (AMD EPYC, Intel Xeon).", "search by a learned potential (OrbMol-v2) plus a model of solvation, 2 runs (12 to 18 atoms): 113 to 333 s each on 16 vCPUs (AMD EPYC).", "relaxation of the lowest candidates by B3LYP-D4 in C-PCM water, in PySCF (18 atoms): 172 s on 8 vCPUs (AMD EPYC).", "vibrations by B3LYP-D4 in C-PCM water, in PySCF (18 atoms): 368 s on 16 vCPUs (AMD EPYC).", "relaxation of the lowest candidates by B3LYP-D4 in C-PCM water, in PySCF, 4 runs (2 to 12 atoms): 12 to 105 s each on 4 vCPUs (AMD EPYC).", "vibrations by B3LYP-D4 in C-PCM water, in PySCF, 4 runs (2 to 12 atoms): 7 to 189 s each on 4 vCPUs (AMD EPYC).", "search by a learned potential (OrbMol-v2) plus a model of solvation, 3 runs (2 to 10 atoms): 11 to 133 s each on 4 vCPUs (AMD EPYC).", "def2-TZVPD single points in PySCF, in four functionals in SMD water, and in ωB97M-V also in C-PCM and a vacuum, 9 runs (30 atoms): 515 to 830 s each on 8 vCPUs (AMD EPYC).", "def2-TZVPD single points in PySCF, in four functionals in SMD water, and in ωB97M-V also in C-PCM and a vacuum, 5 runs (2 to 18 atoms): 11 to 301 s each on 4 vCPUs (AMD EPYC, Intel Xeon)."]}